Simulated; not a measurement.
{"formula": "ScMg2Ir2", "space_group": "Cmmm", "property": "electric field gradients and quadrupole couplings", "method": {"name": "r²SCAN", "program": "dft", "known_error": "These runs use's own PAW data, which differ from the ground state's."}, "notes": ["The gradients are for atoms at rest. Vzz is the tensor's principal value of largest size. A coupling is the size of eQVzz/h, for the isotope's tabulated quadrupole moment Q (Stone, IAEA, INDC(NDS)-0833, 2021).", "Spin–orbit coupling is left out, which can move the gradients at and beside Ir. In our tests it moved some heavy elements' by next to nothing, and Bi's in Bi₂Se₃ by over half."], "caution": "Some of these results are doubtful; see the notes after them.", "structure": {"cell": {"a": 3.154, "b": 18.209, "c": 3.124}, "sites": [["Sc", "2a", 0, 0, 0], ["Mg", "4i", 0, 0.1719, 0], ["Ir", "4j", 0, 0.4099, 0.5]], "relaxed_in": "r²SCAN", "starting_structure": "a calculated one from the Alexandria database"}, "values": {"sites": {"Sc": {"Vzz_1e21_V_per_m2": -1.62, "asymmetry": 0.39, "isotope": "45Sc", "quadrupole_coupling_size_MHz": 8.61, "highest_NQR_line_MHz": 1.82}, "Mg": {"Vzz_1e21_V_per_m2": 1.26, "asymmetry": 0.42, "isotope": "25Mg", "quadrupole_coupling_size_MHz": 6.06, "highest_NQR_line_MHz": 1.76}, "Ir": {"Vzz_1e21_V_per_m2": 18.0, "asymmetry": 0.21, "Vzz_axis": "along b", "isotope": "191Ir", "quadrupole_coupling_size_MHz": 355, "highest_NQR_line_MHz": 179}}}, "ground_state": {"method": "r²SCAN", "program": "dft", "energy_above_hull_meV_per_atom": 93, "magnetic_order": "none"}, "notes_on_the_results": {"notes": ["By Löwdin's projections in the DFT code, Ir's d orbitals hold 8.43 electrons, and dxy + dx²−y² − (dxz + dyz)/2 − dz² is −0.13, with z along the axis of Vzz. These counts move charge from anions to cations, so they compare only between sites with like neighbours, and to about 0.03 electron. A positive imbalance makes Vzz more positive, but uneven p orbitals, which aren't counted, often outweigh it.", "The gradient at Ir is less sure than the known error says.", "At Sc and Mg, a coarser mesh of k-points may change the gradient by up to a quarter, or by 0.04 × 10²¹ V/m² where it is small."]}, "run_times": {"this_property": ["r²SCAN single point with electric field gradients (5 atoms, 4,680 k-points): 76 s on 4 vCPUs (Intel Xeon).", "r²SCAN single point with electric field gradients on a coarser k-mesh as a check (5 atoms, 2,080 k-points): 81 s on 4 vCPUs (Intel Xeon).", "r²SCAN single point (5 atoms, 960 k-points): 18 s on 4 vCPUs (AMD EPYC).", "Together these used 12 vCPU-minutes."]}}